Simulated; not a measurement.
{"title": "Electromigration barriers: the Si vacancy on TaSi2(10-11)", "crystal": {"formula": "TaSi2", "structure": "C40", "space group": "P6_222 (180)", "r²SCAN conventional cell's edges in Å, and its angles": [4.777, 4.777, 6.557, 90.0, 90.0, 120.0]}, "face": "A bare cut whose top atoms have shifted to the lowest form that was found within its own cell, 0.23 J/m² under the relaxed ideal cut in r²SCAN. The learned potentials PET-MAD and PET-OMat proposed such forms, and DFT relaxed their lowest few. There was no search for a wider reconstruction or for segregation. It has Si outermost. The face was chosen before that search, among relaxed ideal cuts. Of this plane's 6 cuts this was the lowest in r²SCAN, at the exact composition. Of the 5 densest lattice planes that were compared, this had the lowest r²SCAN surface energy, as the mean of a cut's two sides. Those cuts are all between whole layers. A face with only part of its top layer wasn't among them, and can be lower.", "method": "Plane-wave PAW DFT, in a periodic slab of 72 atoms, 8.9 Å thick, with its lowest layers held, about 15 Å of vacuum and a dipole correction, at the perfect crystal's lattice at 0 K, with no spin–orbit coupling or zero-point energy. The learned potential PET-MAD proposed the starting structures, and gives none of the values. Structures and vibrations are r²SCAN's, without spin, with 0.25 eV of Gaussian smearing and k-points about 0.26 Å⁻¹ apart. Energies are single points on an interpolated mesh that is twice as fine, extrapolated from 0.15 eV of smearing to none, each with a search for lower electronic and magnetic states at 0.30 Å⁻¹. PBEsol and RPBE take those structures, scaled to their own volumes of the crystal. The smooth cutoff's middle is 360 eV in r²SCAN and 360 eV in the others. The vibrations of form 2, the saddle of hop 2, the saddle of hop 4 and the saddle of hop 6 were run separately, in 15 minutes on an H100, and aren't among its listed runs.", "lab_check": "This method missed its lab check. The main method differed from 11 measured barriers of a metal's own adatom, on faces of Al, Cu, Ir, Rh and W, by 22% on average (9 too high), and gave no value for 1 more. Our limit for passing is 20%. Vacancies, formation energies and compounds' faces are unchecked.", "our_tests": "In r²SCAN, on pure metals, larger slabs moved 47 defects' easiest barriers on average by 5% of their mean size (0.29 eV at most, and 8 by over 10%), their formation energies by 10% (0.22 eV, and 22), and 39 activation energies by 4% (0.28 eV, and 7). Denser k-points moved barriers and activation energies by under 1% on average, and δD's prefactor by up to twofold. Compounds' faces weren't tested so. A search can miss a lower form or route. ", "about": "As this defect travels it carries 1 Si atom the other way. A migration barrier is the highest saddle of the lowest route found on which the defect advances without end, over the lowest form that has the same atoms, which needn't lie on that route. How much it carries depends on its number too, so the activation energy adds its formation energy, with atoms taken from or given to the bulk. That is an effective energy at 300 °C, with the chemical potentials that the bulk's single defects set at the exact composition. δD is its number per area in equilibrium, with its vibrations' entropy, times its diffusion coefficient and an atom's volume, on a terrace with no steps or thermal expansion. Neither δD nor the activation energy is given where it forms for under 0.15 eV in this slab, since a face with so cheap a defect wouldn't stay in this form. Rates are from classical harmonic transition-state theory, with the forms in equilibrium with each other, and are poor for barriers under about 0.15 eV. All methods use r²SCAN's vibrations of all the free atoms, in which any mode under 1.0 THz counts as that, but for a saddle's unstable one. Diffusion is that of a walk on the listed hops. A hop with no prefactor of its own takes that of r²SCAN's limiting one, and a form with no vibrations of its own takes the entropy of r²SCAN's lowest. The walk's count of parallel paths can be threefold off. The temperatures stand for a working chip, an accelerated test and the hottest step in making its wiring, at zero pressure. The current's force isn't calculated here. Lengths are in Å, volumes in Å³, charges in e and moments in μB. Directions have three indices. Bader charges are rough, and are left out where the program found their basins unstable. In r²SCAN the Si vacancy on (10-11) rests at 0 K as 2 × Si vacancy and Si adatom, which is 0.21 eV lower, and its barrier counts from there.", "search": {"about": "The potential tried hops of near atoms of either element into an empty site, and of two in a chain where one alone fell back. The defect had to stay within about 5 Å across, with at most three further misplaced atoms or empty sites, and no deeper than 1.6 Å. It sought no saddle over 7 eV. r²SCAN screened the likely hops by single points, and refined the lowest routes by climbing-image elastic bands.", "on the potential": {"forms": 55, "elastic bands": 513}, "in r²SCAN": {"single points": 47, "relaxations": 7, "elastic bands": 7}}, "supercell": [[7.1649, -7.7528, 0.0], [7.1649, 7.7528, 0.0], [0.0, 0.0, 24.0]], "top layers of the clean face, in r²SCAN": {"Si": {"mean Bader charge": -0.23}}, "forms, with energies over each method's lowest": [{"form": 1, "energy, eV": {"r²SCAN": 0.0, "PBEsol": 0.0, "RPBE": 0.0}, "in r²SCAN": {"parts": [{"part": "Si vacancy", "site's depth under the top": 0.7, "neighbours": {"Si": "1 at 2.64, 1 at 2.67, 1 at 2.73, 1 at 2.78, 1 at 2.83, 1 at 3.06", "Ta": "1 at 2.73, 1 at 2.81"}, "neighbours in the perfect cell": {"Si": "1 at 2.53, 1 at 2.59, 1 at 2.64, 1 at 2.68, 1 at 2.75, 1 at 2.87", "Ta": "2 at 2.73"}, "neighbours' mean Bader charges": {"Si": -0.31, "Ta": 1.0}}, {"part": "Si vacancy", "site's depth under the top": 0.0, "neighbours": {"Si": "1 at 2.31, 1 at 2.43, 1 at 2.72, 1 at 3.59", "Ta": "1 at 2.89"}, "neighbours in the perfect cell": {"Si": "2 at 2.42, 1 at 2.59, 1 at 2.64", "Ta": "1 at 2.89"}, "neighbours' mean Bader charges": {"Si": -0.33, "Ta": 0.98}}, {"part": "Si adatom", "height over the top": -0.2, "straight beneath": "no atom", "neighbours": {"Si": "1 at 2.30, 1 at 2.37", "Ta": "2 at 2.64"}, "Bader charge": -0.22}], "the parts' distances from each other": [2.59, 2.83, 3.59], "structure": {"elements, in order": "Si21Ta12Si29Ta9", "positions": [[10.8065, -0.2159, 6.5289], [4.7766, 4.6394, 7.0254], [13.0765, -0.9152, 7.6373], [3.5233, 1.6326, 7.6951], [9.5532, -3.922, 8.3071], [1.2533, 0.9333, 8.8035], [6.0299, 5.3296, 10.0275], [1.2533, -0.2159, 6.5289], [9.5532, 4.6394, 7.0254], [3.5233, -0.9152, 7.6373], [8.2999, 1.6326, 7.6951], [7.1649, 3.8308, 8.3071], [6.0299, 0.9333, 8.8035], [3.6416, -2.4232, 10.0275], [6.0299, -0.2159, 6.5289], [7.1649, -3.1134, 7.0254], [8.2999, -0.9152, 7.6373], [5.9116, -6.1202, 7.6951], [4.7766, -3.922, 8.3071], [10.8065, 0.9333, 8.8035], [8.4182, -2.4232, 10.0275], [8.3591, -5.3662, 6.5], [10.7474, -1.6692, 8.8324], [4.7766, 3.1315, 9.4155], [3.5825, 0.1793, 9.9986], [5.9708, 2.3866, 6.5], [8.3591, 6.0836, 8.8324], [9.5532, 3.1315, 9.4155], [8.3591, 0.1793, 9.9986], [10.7474, 2.3866, 6.5], [5.9708, -1.6692, 8.8324], [7.1649, -4.6213, 9.4155], [13.1357, 0.1793, 9.9986], [2.3851, 2.4284, 10.5043], [10.6803, -3.1409, 11.136], [10.6821, -0.597, 11.2044], [4.7821, 1.6439, 11.8386], [6.0404, 6.5098, 12.2544], [3.5319, 3.1647, 13.4185], [8.5482, -2.7123, 14.6775], [6.0379, 5.6802, 14.5222], [10.8149, -10.3887, 14.6674], [7.1523, 2.4572, 10.4984], [8.3026, 4.6148, 11.1545], [1.153, -0.5903, 11.2112], [9.5267, 1.6222, 11.8532], [3.6657, -1.2787, 12.4405], [8.228, 3.1753, 13.5769], [8.3416, 1.5402, 15.3874], [4.7066, 0.368, 14.0252], [2.5152, -7.5399, 14.0222], [-0.5505, 7.6854, 15.2262], [11.932, 2.4411, 10.5089], [5.904, -3.1219, 11.1604], [5.922, -0.6093, 11.2294], [7.1527, -6.123, 11.8149], [8.4324, -1.279, 12.3857], [6.0456, -4.5725, 13.4567], [7.187, -7.5069, 14.0148], [10.9629, 2.5628, 14.7587], [8.2606, -5.0826, 14.665], [13.1935, 1.7735, 15.4884], [8.3407, -3.8803, 12.2605], [2.3486, 0.976, 12.9441], [10.8258, -2.0601, 13.4716], [5.9645, 3.8992, 12.3309], [7.1647, 0.961, 12.8583], [8.4128, 5.7195, 13.469], [3.5604, -3.9139, 12.3293], [11.9392, 0.9663, 12.8831], [6.0341, -2.0028, 13.5327]]}}}, {"form": 2, "energy, eV": {"r²SCAN": 0.21, "PBEsol": 0.02, "RPBE": 0.11}, "in r²SCAN": {"parts": [{"part": "Si vacancy", "site's depth under the top": 0.0}], "its vibrations' entropy over form 1's, in k": 1.8, "its share of these defects at 300 °C": 0.08}}, {"form": 3, "energy, eV": {"r²SCAN": 0.28, "RPBE": 0.23}, "in r²SCAN": {"parts": [{"part": "Si vacancy", "site's depth under the top": 0.7}]}}, {"form": 4, "energy, eV": {"r²SCAN": 0.48, "PBEsol": 0.43, "RPBE": 0.36}, "in r²SCAN": {"parts": [{"part": "Si vacancy", "site's depth under the top": 0.8}]}}, {"form": 5, "energy, eV": {"r²SCAN": 0.5, "RPBE": 0.41}, "in r²SCAN": {"parts": [{"part": "Si vacancy", "site's depth under the top": 0.0}], "other atoms far off any site, with that distance": [["Si", 1.32]]}}], "hops, with energies likewise": [{"hop": 1, "from form": 2, "to form": 5, "moves": ["Si goes 1.26 Å, from Si's site to off the sites"], "saddle, eV": {"r²SCAN": 0.58, "PBEsol": 0.43, "RPBE": 0.47}}, {"hop": 2, "from form": 2, "to form": 3, "moves": ["Si goes 2.91 Å, from Si's site to Si's site"], "saddle, eV": {"r²SCAN": 1.1, "PBEsol": 1.07, "RPBE": 0.94}, "r²SCAN Vineyard prefactor from form 1, THz": 37.0}, {"hop": 3, "from form": 3, "to form": 2, "moves": ["Si goes 2.84 Å, from Si's site to Si's site"], "saddle, eV": {"r²SCAN": 1.3, "PBEsol": 1.2, "RPBE": 1.15}, "r²SCAN Vineyard prefactor from form 1, THz": 71.0}, {"hop": 4, "from form": 4, "to form": 5, "moves": ["Si goes 2.95 Å, from Si's site to off the sites"], "saddle, eV": {"r²SCAN": 1.36, "PBEsol": 1.3, "RPBE": 1.21}, "r²SCAN Vineyard prefactor from form 1, THz": 9.3}, {"hop": 5, "from form": 2, "to form": 4, "moves": ["Si goes 3.11 Å, from Si's site to Si's site", "Si goes 2.4 Å, from Si's site to Si's site"], "saddle, eV": {"r²SCAN": 1.43, "PBEsol": 1.44, "RPBE": 1.31}, "r²SCAN Vineyard prefactor from form 1, THz": 26.0}, {"hop": 6, "from form": 3, "to form": 4, "moves": ["Si goes 3.16 Å, from Si's site to Si's site", "Si goes 2.77 Å, from Si's site to Si's site"], "saddle, eV": {"r²SCAN": 1.59, "PBEsol": 1.59, "RPBE": 1.45}, "r²SCAN Vineyard prefactor from form 1, THz": 170.0}], "directions": {"along [010]": {"the hops in one period of r²SCAN's route, each in some orientation and sense": [3, 2], "limiting hop": {"r²SCAN": 3, "PBEsol": 3, "RPBE": 3}, "migration barrier, eV": {"r²SCAN": 1.3, "PBEsol": 1.2, "RPBE": 1.15, "spread": "0.15 eV, or 12% of their mean size"}, "form 1 isn't on this route, whose barrier from its own lowest form is, in eV": {"r²SCAN": 1.09, "PBEsol": 1.19, "RPBE": 1.05}, "activation energy, with its formation, eV": {"r²SCAN": 1.65, "PBEsol": 1.62, "RPBE": 1.55, "spread": "0.11 eV, or 7% of their mean size"}, "rates": {"r²SCAN unstable mode, i THz": 4.8, "r²SCAN Vineyard prefactor from form 1, in the fixed cell, THz": 71.0, "log10 of the passages over one such saddle each way, per second, over the number of defects in the lowest form": {"100 °C": {"r²SCAN": -3.7, "PBEsol": -2.4, "RPBE": -1.7, "spread": 2.0}, "300 °C": {"r²SCAN": 2.4, "PBEsol": 3.3, "RPBE": 3.7, "spread": 1.3}, "400 °C": {"r²SCAN": 4.1, "PBEsol": 4.8, "RPBE": 5.2, "spread": 1.1}}}, "log10 of the defect's own diffusion coefficient at 300 °C, in cm²/s": {"r²SCAN": -12.3, "PBEsol": -12.2, "RPBE": -11.2}, "log10 of δD, in cm³/s": {"100 °C": {"r²SCAN": -32.1, "PBEsol": -31.7, "RPBE": -30.7, "spread": 1.4}, "300 °C": {"r²SCAN": -24.4, "PBEsol": -24.1, "RPBE": -23.4, "spread": 1.0}, "400 °C": {"r²SCAN": -22.2, "PBEsol": -22.0, "RPBE": -21.4, "spread": 0.8}}, "limiting saddle, in r²SCAN": {"moving atoms": [{"element": "Si", "off the straight line": 0.36, "neighbours": {"Si": "1 at 2.28, 1 at 3.32, 2 at 3.42", "Ta": "1 at 2.69, 1 at 3.41"}, "Bader charge": 0.09}], "structure": {"elements, in order": "Si21Ta12Si29Ta9", "positions": [[10.8065, -0.2159, 6.5289], [4.7766, 4.6394, 7.0254], [13.0765, -0.9152, 7.6373], [3.5233, 1.6326, 7.6951], [9.5532, -3.922, 8.3071], [1.2533, 0.9333, 8.8035], [6.0299, 5.3296, 10.0275], [1.2533, -0.2159, 6.5289], [9.5532, 4.6394, 7.0254], [3.5233, -0.9152, 7.6373], [8.2999, 1.6326, 7.6951], [7.1649, 3.8308, 8.3071], [6.0299, 0.9333, 8.8035], [3.6416, -2.4232, 10.0275], [6.0299, -0.2159, 6.5289], [7.1649, -3.1134, 7.0254], [8.2999, -0.9152, 7.6373], [5.9116, -6.1202, 7.6951], [4.7766, -3.922, 8.3071], [10.8065, 0.9333, 8.8035], [8.4182, -2.4232, 10.0275], [8.3591, -5.3662, 6.5], [10.7474, -1.6692, 8.8324], [4.7766, 3.1315, 9.4155], [3.5825, 0.1793, 9.9986], [5.9708, 2.3866, 6.5], [8.3591, 6.0836, 8.8324], [9.5532, 3.1315, 9.4155], [8.3591, 0.1793, 9.9986], [10.7474, 2.3866, 6.5], [5.9708, -1.6692, 8.8324], [7.1649, -4.6213, 9.4155], [13.1357, 0.1793, 9.9986], [2.3773, 2.4437, 10.5307], [10.6991, -3.1162, 11.1385], [10.6817, -0.5856, 11.2016], [4.7696, 1.5898, 11.8314], [6.0046, 6.4797, 12.3905], [3.6972, 3.1745, 13.3115], [4.7576, 0.273, 14.0454], [6.0081, 5.1589, 14.6448], [5.7586, -5.9907, 15.3842], [7.1636, 2.4398, 10.4958], [8.3199, 4.6372, 11.1452], [1.1175, -0.5887, 11.2237], [9.5153, 1.6272, 11.8367], [3.616, -1.2911, 12.4035], [8.3973, 3.1934, 13.4525], [9.5369, 0.2255, 14.0366], [5.9393, 2.6229, 14.7898], [3.62, -2.5921, 14.642], [2.5404, 2.482, 15.1463], [11.9362, 2.4355, 10.496], [5.9219, -3.1313, 11.1435], [5.9031, -0.5998, 11.2094], [7.1506, -6.1226, 11.898], [8.3994, -1.2369, 12.2802], [6.0229, -4.5805, 13.4815], [7.0802, -7.5466, 14.0816], [10.6922, 2.5662, 14.7393], [8.3779, -2.1715, 14.538], [8.3646, 1.8044, 15.4303], [8.3698, -3.8501, 12.3447], [2.3702, 0.9417, 12.9506], [10.7576, -2.0328, 13.4801], [6.0066, 3.8473, 12.3021], [7.1293, 0.9671, 12.9366], [8.3754, 5.732, 13.477], [3.6163, -3.9221, 12.3159], [11.8835, 0.9606, 12.9042], [6.0083, -2.0041, 13.4583]]}}}, "across [010]": {"the hops in one period of r²SCAN's route, each in some orientation and sense": [5, 4, 1], "limiting hop": {"r²SCAN": 5, "PBEsol": 5, "RPBE": 5}, "migration barrier, eV": {"r²SCAN": 1.43, "PBEsol": 1.44, "RPBE": 1.31, "spread": "0.12 eV, or 9% of their mean size"}, "form 1 isn't on this route, whose barrier from its own lowest form is, in eV": {"r²SCAN": 1.22, "PBEsol": 1.42, "RPBE": 1.21}, "activation energy, with its formation, eV": {"r²SCAN": 1.78, "PBEsol": 1.85, "RPBE": 1.71, "spread": "0.15 eV, or 8% of their mean size"}, "rates": {"r²SCAN unstable mode, i THz": 3.1, "r²SCAN Vineyard prefactor from form 1, in the fixed cell, THz": 26.0, "log10 of the passages over one such saddle each way, per second, over the number of defects in the lowest form": {"100 °C": {"r²SCAN": -5.9, "PBEsol": -6.0, "RPBE": -4.3, "spread": 1.7}, "300 °C": {"r²SCAN": 0.8, "PBEsol": 0.8, "RPBE": 1.9, "spread": 1.1}, "400 °C": {"r²SCAN": 2.7, "PBEsol": 2.6, "RPBE": 3.6, "spread": 1.0}}}, "log10 of the defect's own diffusion coefficient at 300 °C, in cm²/s": {"r²SCAN": -13.6, "PBEsol": -14.2, "RPBE": -12.6}, "log10 of δD, in cm³/s": {"100 °C": {"r²SCAN": -34.0, "PBEsol": -34.8, "RPBE": -32.9, "spread": 1.9}, "300 °C": {"r²SCAN": -25.7, "PBEsol": -26.1, "RPBE": -24.8, "spread": 1.3}, "400 °C": {"r²SCAN": -23.4, "PBEsol": -23.7, "RPBE": -22.6, "spread": 1.1}}, "limiting saddle, in r²SCAN": {"moving atoms": [{"element": "Si", "off the straight line": 0.67, "neighbours": {"Si": "1 at 2.34, 1 at 2.42", "Ta": "1 at 2.78, 1 at 2.81, 1 at 2.83"}, "Bader charge": -0.32}, {"element": "Si", "off the straight line": 0.02, "neighbours": {"Si": "2 at 2.43, 1 at 2.44", "Ta": "1 at 2.69"}, "Bader charge": -0.24}], "structure": {"elements, in order": "Si21Ta12Si29Ta9", "positions": [[10.8065, -0.2159, 6.5289], [4.7766, 4.6394, 7.0254], [13.0765, -0.9152, 7.6373], [3.5233, 1.6326, 7.6951], [9.5532, -3.922, 8.3071], [1.2533, 0.9333, 8.8035], [6.0299, 5.3296, 10.0275], [1.2533, -0.2159, 6.5289], [9.5532, 4.6394, 7.0254], [3.5233, -0.9152, 7.6373], [8.2999, 1.6326, 7.6951], [7.1649, 3.8308, 8.3071], [6.0299, 0.9333, 8.8035], [3.6416, -2.4232, 10.0275], [6.0299, -0.2159, 6.5289], [7.1649, -3.1134, 7.0254], [8.2999, -0.9152, 7.6373], [5.9116, -6.1202, 7.6951], [4.7766, -3.922, 8.3071], [10.8065, 0.9333, 8.8035], [8.4182, -2.4232, 10.0275], [8.3591, -5.3662, 6.5], [10.7474, -1.6692, 8.8324], [4.7766, 3.1315, 9.4155], [3.5825, 0.1793, 9.9986], [5.9708, 2.3866, 6.5], [8.3591, 6.0836, 8.8324], [9.5532, 3.1315, 9.4155], [8.3591, 0.1793, 9.9986], [10.7474, 2.3866, 6.5], [5.9708, -1.6692, 8.8324], [7.1649, -4.6213, 9.4155], [13.1357, 0.1793, 9.9986], [2.3997, 2.4439, 10.4893], [10.6906, -3.115, 11.1413], [10.6871, -0.5931, 11.2074], [4.7826, 1.6436, 11.847], [6.0716, 6.4741, 12.2585], [3.6816, 3.2661, 13.4916], [4.8159, 0.211, 14.0184], [8.4685, -5.1789, 14.7934], [6.0245, 6.7953, 14.5791], [7.1504, 2.445, 10.5202], [8.311, 4.6484, 11.1402], [1.1533, -0.5592, 11.2606], [9.5297, 1.6176, 11.8496], [3.6089, -1.2825, 12.4084], [8.3757, 3.1882, 13.4584], [9.4871, 0.1884, 14.0356], [6.0788, 2.5106, 14.6655], [3.6153, -2.6113, 14.6769], [3.5983, 1.7666, 15.3958], [11.9333, 2.4431, 10.4982], [5.9188, -3.1249, 11.1373], [5.8907, -0.6115, 11.2058], [7.1534, -6.1208, 11.8043], [8.4185, -1.323, 12.3949], [5.9725, -4.6114, 13.3884], [6.3404, -6.3545, 15.0419], [10.61, 2.6716, 14.7461], [8.4453, -2.6884, 14.6825], [8.3077, 1.7418, 15.4155], [8.3868, -3.936, 12.3069], [2.456, 1.0288, 12.8866], [10.8182, -1.9503, 13.4555], [6.0036, 3.8907, 12.3514], [7.1544, 0.9074, 12.8669], [8.3573, 5.7455, 13.483], [3.5782, -3.8923, 12.3008], [11.8545, 0.9515, 12.9675], [6.0079, -2.0656, 13.4815]]}}}}, "for reference, copper's vacancy on (111), calculated alike": {"migration barrier, eV": {"r²SCAN": 0.74, "PBEsol": 0.75, "RPBE": 0.63}, "activation energy, with its formation, eV": {"r²SCAN": 1.61, "PBEsol": 1.68, "RPBE": 1.35}}, "doubts": ["Some of these results are doubtful; see the notes after them."], "notes_on_the_results": {"doubts": ["The potential's search left paths untried or unsettled that might be lower."]}, "run_times": ["r²SCAN relaxation of the crystal, and its stresses in each functional, in the DFT code (9 atoms): 90 s on 16 vCPUs (AMD EPYC).", "r²SCAN relaxation of the clean face in the DFT code (24 atoms): 15 s on 16 vCPUs (AMD EPYC).", "r²SCAN relaxation, 2 runs (71 to 72 atoms): 9 to 15 s each on one H100.", "r²SCAN single point, with a search for lower electronic states, in the DFT code (72 atoms): 19 s on one H100.", "PBEsol single point, with a search for lower electronic states, in the DFT code, 3 runs (71 to 72 atoms): 13 to 15 s each on one H100.", "RPBE single point, with a search for lower electronic states, in the DFT code (72 atoms): 16 s on one H100.", "r²SCAN vibrations in the DFT code (72 atoms): 69 s on one H100.", "search for forms and paths on a learned potential (71 atoms): 3,357 s on 16 vCPUs (AMD EPYC).", "r²SCAN single points on proposed structures in the DFT code, 8 runs (71 atoms): 97 to 337 s each on 16 vCPUs (AMD EPYC, Intel Xeon).", "r²SCAN relaxation, 6 runs (71 atoms): 106 to 376 s each on 16 vCPUs (Intel Xeon).", "r²SCAN climbing-image elastic band in the DFT code, 6 runs (71 atoms): 214 to 1,313 s each on 16 vCPUs (AMD EPYC, Intel Xeon).", "r²SCAN climbing-image elastic band in the DFT code (71 atoms): 33 s on one H100.", "r²SCAN single point, with a search for lower electronic states, in the DFT code, 11 runs (71 atoms): 298 to 994 s each on 16 vCPUs (AMD EPYC, Intel Xeon).", "PBEsol single point, with a search for lower electronic states, in the DFT code, 9 runs (71 atoms): 90 to 497 s each on 16 vCPUs (AMD EPYC, Intel Xeon, Intel Xeon Platinum 8488C).", "RPBE single point, with a search for lower electronic states, in the DFT code, 11 runs (71 atoms): 102 to 356 s each on 16 vCPUs (AMD EPYC, Intel Xeon, Intel Xeon Platinum 8488C).", "r²SCAN vibrations, for some of the atoms, in the DFT code, 9 runs (71 atoms): 66 to 70 s each on one H100."]}